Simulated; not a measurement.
{"formula": "ErSi2", "space_group": "P6/mmm", "property": "a structure, formation energy and energy above competing phases from up to four learned potentials", "method": {"name": "a look by learned potentials, starting from the crystal as relaxed in r²SCAN", "program": "UPET 0.3.1; MACE 0.3.16; ASE 3.30", "run_in": "the learned potential PET-OMat", "as_run": ["Learned potentials relaxed the crystal again, with its symmetry kept, so the structure and all values here come from their relaxations and not from DFT's. They give no moments and no gap. This is PET-OMat's structure."], "in_general": "Up to four learned potentials, and not DFT, relax the crystal, its elements and its likeliest competing phases: PET-MAD 1.6 and PET-OMATPES, which learned r²SCAN, and PET-OMat and MACE-MPA-0, which learned PBE. The first that suits it gives the values. None has dispersion or tells magnetic orders apart. For nine in ten dense, nonmagnetic crystals, volume was within 1% of r²SCAN's, and energy above competing phases within 25 meV per atom. ASE relaxes each structure, and our own scripts compare their energies. A gas is taken as a solid, with a fixed correction to r²SCAN's gas in the potentials that learned that functional.", "caveats": ["PET-OMat learned PBE, so this tool's usual accuracy against r²SCAN doesn't hold here. In our tests its volumes were typically 2% larger than r²SCAN's, and its formation energies up to 0.3 eV per atom higher, though most of that cancelled in the energy above competing phases.", "The real crystal lacks some of its Si. This is the ideal structure, with none missing.", "Our PAW files hold the 4f electrons of Er in the core, as those of a trivalent ion, so its 4f moments and levels are left out unless a method treats that shell by name."]}, "notes": ["potential | learned from | space group | volume (Å³ per atom) | formation energy (eV per atom) | height above the lowest mixture (meV per atom) | height above the formula's lowest other listed structure (meV per atom)", "PET-MAD is left out, since it didn't learn Er soundly. PET-OMATPES is left out, since it learned Er with 4f in the valence, where our DFT holds it in the core.", "PET-OMat learned PBE, so this tool's usual accuracy against r²SCAN doesn't hold here. In our tests its volumes were typically 2% larger than r²SCAN's, and its formation energies up to 0.3 eV per atom higher, though most of that cancelled in the energy above competing phases.", "Fixed settings of the potentials' relaxations of a crystal and its competing phases, unless a run says otherwise: BFGS moves the atoms and the cell together, in steps of up to 0.15 Å, until the forces are under 0.003 eV/Å or ten energies in a row lie within 0.04 meV per atom. It stops after 300 steps, or fewer in a cell of over 20 atoms, and has then settled only if its energy moved by under 2 meV per atom in the last fifth of those steps."], "values": {"volume_in_a_learned_potential_at_its_own_relaxed_structure_in_Å³_per_atom": 18.74, "formation_energy_in_a_learned_potential_at_its_own_relaxed_structures_in_eV_per_atom": -0.505, "energy_above_competing_phases_in_a_learned_potential_at_its_own_relaxed_structures_in_meV_per_atom": 70}, "structure": {"cell": {"a": 4.053, "c": 3.898}, "sites": [["Er", "1a", 0, 0, 0], ["Si", "2d", "1/3", "2/3", 0.5]], "relaxed_in": "r²SCAN", "starting_structure": "a calculated one from the Materials Project"}, "notes_on_the_results": {"notes": ["Learned potentials relaxed the crystal again, with its symmetry kept, so the structure and all values here come from their relaxations and not from DFT's. They give no moments and no gap. This is PET-OMat's structure.", "Relaxed ErSi₂: space group P6/mmm, 3 atoms in the primitive cell, 18.74 Å³ per atom, 6.60 g/cm³", "{\"group\": \"P6/mmm\", \"cell\": {\"a\": 4.117, \"c\": 3.829}, \"sites\": [[\"Er\", \"1a\", 0, 0, 0], [\"Si\", \"2d\", \"1/3\", \"2/3\", 0.5]]}", "Neighbours: Er has 12 Si at 3.05 Å. Si has 3 Si at 2.38 Å and 6 Er at 3.05 Å. The shortest Er–Er distance is 3.83 Å.", "PET-OMat | PBE | P6/mmm | 18.74 | −0.505 | 70 | 3", "MACE-MPA-0 | PBE | P6/mmm | 18.80 | −0.501 | 97 | 15", "Each potential's energies are on its own scale. It relaxed the elements too, and the listed phases that were likeliest to compete: 3 compounds of other formulas and 2 other structures of this formula. In PET-OMat the energy above these competing phases is 70 meV per atom, which is the height above the mixture. The crystal lies within 5 meV per atom of the lowest other listed structure in that potential, which counts as a tie.", "In each potential, the lowest mixture is 89% Er₃Si₅ (from OQMD, space group P-62m) and 11% elemental Si (space group Fd-3m), by atoms. In PET-OMat, the formula's lowest other listed structure is ErSi₂ (from the Materials Project, space group I4_1/amd). In MACE-MPA-0, it is ErSi₂ (structure by analogy, space group Cmcm).", "Relaxing the crystal took 7 steps in PET-OMat and 7 steps in MACE-MPA-0."]}, "run_times": {"this_calculation": ["The learned potentials MACE-MPA-0 and PET-OMat, relaxation in each, 9 runs: from 9 s (2 atoms) to 28 s (27 atoms) on 4 vCPUs, summing to 2.6 min.", "The learned potentials MACE-MPA-0, PET-MAD, PET-OMat and PET-OMATPES, relaxation in each (2 atoms): 22 s on 4 vCPUs (AMD EPYC).", "Together these used 12 vCPU-minutes."]}}